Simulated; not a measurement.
{"formula": "Ag2AsOF5", "space_group": "Imm2", "property": "surface energy and band edges", "of": {"face": "(1 1 0)", "termination": "F, with Ag at 0.24 Å beneath it as cut"}, "method": {"name": "r²SCAN on a slab, with HSE06 for the band edges that are marked so", "program": "dft", "known_error": "In our tests on ten faces, ionisation energies were on average 0.4 eV off in HSE06 and 0.8 in r²SCAN, and up to 1.1 and 1.7 too low (MgO), and seven faces' affinities 0.3 and 0.4 eV off on average, and up to 0.9 and 1.2; the surface energy is untested."}, "notes": ["The cut breaks 6.4 Ag–F (2.42 Å) bonds per nm², for the two new faces together.", "The slab is bare and stoichiometric. A learned potential (PET-OMat) chose its cut and starting positions, from which r²SCAN relaxed it, with its middle held. A reconstruction may have been missed.", "The remaining notes are on the crystal's structure and ground state.", "r²SCAN puts Cu's and Ag's filled d levels too high, so such a compound's gap is typically 1 to 2 eV too narrow, and can close."], "caution": "Some of these results are doubtful; see the notes after them.", "values": {"surface_energy_J_per_m2": 0.05, "ionisation_energy_eV": 6.9, "electron_affinity_eV": 4.98, "ionisation_energy_hse06_eV": 7.85, "electron_affinity_hse06_eV": 4.57, "gap_at_face_eV": 1.92, "tensile_surface_stress_averaged_over_directions_N_per_m": -0.1, "outer_atoms_move_out_from_slab_middle_A": {"F": -0.6}}, "structure": {"cell": {"a": 6.196, "b": 7.875, "c": 6.275}, "sites": [["Ag", "4d", 0, 0.2426, 0], ["As", "2a", 0, 0, 0.4384], ["O", "2a", 0, 0, 0.1694], ["F", "2a", 0, 0, 0.7221], ["F", "4c", 0.2908, 0, 0.4627], ["F", "4d", 0, 0.224, 0.4628]], "relaxed_in": "r²SCAN", "starting_structure": "a calculated one, made by putting other elements into a structure from the Materials Project or the Crystallography Open Database and relaxing it with the learned potential PET-OMat", "slab": {"atoms": 45, "thickness_A": 24.3, "surface_cell": {"a": 5.91, "b": 5.91, "gamma": 115.9}}}, "ground_state": {"method": "r²SCAN", "program": "dft", "energy_above_hull_meV_per_atom": 66, "magnetic_order": "none"}, "notes_on_the_results": {"notes": ["Relaxing moves Ag atoms by up to 1.3 Å, so the values are of a face that has rearranged, and may no longer end as it was cut.", "The face is weakly bound and r²SCAN lacks long-range dispersion forces, so its surface energy may be too low."]}, "run_times": {"this_property": ["The learned potential PET-OMat, first guess at the structure, which DFT may not use (9 atoms): 10 s on 4 vCPUs (AMD EPYC).", "The learned potential PET-OMat, screening and relaxations of candidate slabs, 3 runs (at most 128 atoms): from 57 s (1 face) to 4.7 min (12 faces) on 16 vCPUs (Intel Xeon), summing to 7.5 min.", "r²SCAN relaxation in a fixed cell, 4 runs (9 k-points, cell with vacuum): from 20 s (27 atoms, 11 steps) to 58 s (45 atoms, 11 steps) on 16 vCPUs, summing to 2.5 min.", "r²SCAN single point, 6 runs: from 10 s (9 atoms, 80 k-points) to 49 s (36 atoms, 12 k-points, cell with vacuum) on 4 vCPUs, summing to 2.1 min.", "r²SCAN single point, 2 runs (45 atoms, cell with vacuum): 16 s (16 k-points) and 23 s (8 k-points) on 16 vCPUs (AMD EPYC).", "r²SCAN single point with band energies (45 atoms, 16 k-points, bands at 24 k-points, cell with vacuum): 54 s on 16 vCPUs (AMD EPYC).", "r²SCAN single point with band energies, 2 runs (9 atoms, bands at 1 k-point): 8 s (4×4×4 k-mesh) and 8 s (48 k-points) on 4 vCPUs (AMD EPYC).", "HSE06 single point with band energies (9 atoms, 4×4×4 k-mesh, bands at 1 k-point): 29 s on 16 vCPUs (AMD EPYC).", "HSE06 single point (27 atoms, 9 k-points, cell with vacuum): 38 s on 16 vCPUs (AMD EPYC).", "Together these used 3.5 vCPU-hours.", "These runs were for 3 cuts of its faces together."]}}